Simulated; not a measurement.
{"formula": "AgMg2InSe4", "space_group": "I-42m", "property": "point defect", "of": {"defect": "Se vacancy"}, "method": {"name": "HSE06 supercell at one k-point, with the atoms held where r²SCAN+rVV10 left them after a search in PBEsol, and corrected for its size", "program": "VASP 6.6.1, with our DFT code for the band gap and the permittivities, and pydefect 0.10.1 for the correction", "known_error": "Seven anion vacancies' levels were 0.5 eV from measured ones on average."}, "notes": ["Charges from +2 to 0 were calculated, in a supercell of 48 atoms whose images lie 11.2 Å apart. There, at one mean-value k-point, away from Γ, VASP relaxed seven defect structures with PBEsol, and then, with r²SCAN+rVV10, the best at each charge that the defect held. A relaxation stops, often at its first step in the second functional, once it is predicted to gain under 4 meV more in the first or 8 meV in the second, and that gain is counted. One that runs out of steps may have up to 50 meV left. The size correction (after Kumagai and Oba) uses a static permittivity of 8.0 to 8.3 by axis.", "Only the nearest neighbours are listed, so longer bonds may be left out.", "The remaining notes are on the crystal's structure and ground state.", "r²SCAN+rVV10 puts Cu's and Ag's filled d levels too high, so such a compound's gap is typically 0.6 to 1.1 eV too narrow, and can close."], "caution": "Some of these results are doubtful; see the notes after them.", "values": {"host_band_gap_eV": 2.21, "stable_charges": [2, 0], "further_charges_may_be_stable": true, "transition_levels": [{"charges": "+2/0", "above_valence_band_eV": 1.0, "below_conduction_band_eV": 1.21}]}, "structure": {"cell": {"a": 6.051, "c": 11.708}, "sites": [["Ag", "2a", 0, 0, 0], ["Mg", "4d", 0, 0.5, 0.25], ["In", "2b", 0, 0, 0.5], ["Se", "8i", 0.2457, 0.2457, 0.371]], "relaxed_in": "r²SCAN+rVV10", "starting_structure": "a calculated one from the Alexandria database"}, "ground_state": {"method": "r²SCAN+rVV10", "program": "our DFT code", "energy_above_hull_meV_per_atom": 17, "magnetic_order": "none"}, "notes_on_the_results": {"notes": ["VASP then ran HSE06 on four of the defect's structures and on the perfect cell, with the atoms held. Those are the states that were stable in r²SCAN or might become so, and the hybrid hasn't tested any other charge. The valence-band top is the perfect cell's highest level, moved by r²SCAN's step from its k-point to the true top, and the gap of 2.2 eV is HSE06's by our DFT code.", "As the Fermi level rises through the gap, the defect's charge goes from +2 to 0. (+2/0) lies 1.00 eV above the valence-band top and 1.21 eV below the conduction-band bottom. It takes more than one electron at once (negative U), and there the charge +1 lies 0.21 eV higher. No negative state was found to be stable in the gap.", "Counting from the valence-band top, the study from r²SCAN+rVV10's energies, in the same gap, has (+2/0) at 0.78 eV.", "At a charge of +2, its 2 nearest Mg (at first 2.57 Å away) move about 0.75 Å outwards, its nearest In (at first 2.59 Å away) moves about 0.75 Å outwards, and its nearest Ag (at first 2.65 Å away) moves about 0.65 Å outwards. At a charge of 0, one Ag atom nearby moves 1.0 Å towards the site, and then has 1 In at 2.81 Å, 3 Se at 2.87 to 2.94 Å and 2 Mg at 3.35 to 3.40 Å.", "No run was made at a negative charge, since the search stops where PBEsol shows no level of the defect's own for more electrons, so such a state isn't ruled out."]}, "run_times": {"this_property": ["Our DFT code, r²SCAN single point, 2 runs (8 atoms): 8 s (75 k-points) and 13 s (200 k-points) on 4 vCPUs (AMD EPYC).", "Our DFT code, r²SCAN single point with band energies, 3 runs (8 atoms): from 8 s (75 k-points, bands at 3 k-points) to 15 s (75 k-points, bands at 49 k-points) on 4 vCPUs (AMD EPYC), summing to 34 s.", "Our DFT code, HSE06 single point (8 atoms, 75 k-points): 34 s on 16 vCPUs (AMD EPYC).", "Our DFT code, r²SCAN DFPT Γ-point phonons, permittivity and Born charges with their ground state (8 atoms, 75 k-points, further k-points of its own for the field's response): 42 s on 16 vCPUs (AMD EPYC).", "pydefect, finite-size charge corrections, 12 runs: 2 to 3 s each on 4 vCPUs, summing to 27 s.", "Its runs, timed or not, include those on the perfect crystal, and the semilocal search for the defect's structures."]}}